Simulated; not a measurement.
{"formula": "CuMgPtO4", "space_group": "Imma", "property": "Bader charges", "method": {"name": "r²SCAN+U (U = 3 eV on Cu), with Bader's analysis of the density", "program": "our DFT code", "known_error": "In our tests on over 100 crystals, our DFT code's and VASP's mean charges of an element differed by 0.01 e in the median, and by about 0.3 e at most, in perchlorates, where our DFT code's match a calculation with all the electrons."}, "notes": ["Sites are numbered by element in the order of the structure's list, and are given only where an element's atoms differ by 0.05 e or more.", "A Bader charge is not an oxidation state: in a salt it's usually smaller, and in an alloy it also counts how the atoms share the space.", "Our own script averages the atoms' charges, and gives any maximum of the density on a bond between two like atoms of a non-metal or metalloid to those atoms.", "The values leave out spin–orbit coupling.", "The remaining notes are on the crystal's structure and ground state.", "In our tests on ten oxides and oxychlorides of divalent Cu, the gap in r²SCAN with a U missed measured ones by 0.4 eV on average, and was from 1.0 too narrow to 0.4 too wide.", "r²SCAN+U can choose the wrong magnetic order, or give one to a crystal that really has none.", "Where Cu is beyond divalent, the gap and the moments can be false: r²SCAN with a U gave both to LaCuO₃, whose films are paramagnetic metals (Wang et al., arXiv:2504.07369, 2025)."], "caution": "The crystal's structure or ground state is in some doubt; see the notes after the results.", "values": {"mean_charges_e": {"Cu": 1.2, "Mg": 1.75, "Pt": 1.58, "O": -1.13}, "charges_of_unlike_sites_e": {"O1": -1.21, "O2": -1.06}, "mean_basin_volumes_Å3": {"Cu": 11.6, "Mg": 4.5, "Pt": 12.3, "O": 12.3}}, "structure": {"cell": {"a": 5.953, "b": 5.971, "c": 8.725}, "sites": [["Cu", "4e", 0, 0.25, 0.6483], ["Mg", "4c", 0.25, 0.25, 0.25], ["Pt", "4a", 0, 0, 0], ["O", "8h", 0, 0.0129, 0.2308], ["O", "8i", 0.2302, 0.25, 0.0111]], "relaxed_in": "r²SCAN+U (U = 3 eV on Cu)", "starting_structure": "a calculated one, made by putting other elements into a structure from the Materials Project or the Crystallography Open Database and relaxing it with the learned potential PET-OMat"}, "ground_state": {"method": "r²SCAN+U", "program": "our DFT code", "energy_above_hull_meV_per_atom": 58, "magnetic_order": "antiferromagnetic"}, "notes_on_the_results": {"notes": ["The remaining notes are on the crystal's structure and ground state.", "Started from a learned potential's guess instead, DFT relaxes the crystal into another form, with space group Imma and 10.78 Å³ per atom, which is 13 meV per atom lower, and which the energy above the hull doesn't count."]}, "run_times": {"this_property": ["Our DFT code, r²SCAN+U single point with Bader charges (28 atoms, 160 k-points, spin-polarised): 96 s on 16 vCPUs (AMD EPYC)."]}}